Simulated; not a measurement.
{"formula": "ErCuP2", "space_group": "Pnma", "property": "optical response and colour of a metal", "method": {"name": "r²SCAN", "program": "our DFT code", "known_error": "In our tests on 21 metals, its reflectance near 633 nm missed the measured one by 4 percentage points in the median, but by 19 to 28 in copper, TiN and AuAl₂, and in an earlier test by 38 in VN."}, "notes": ["The spectrum is that of independent particles, without local fields or spin–orbit coupling. The free electrons' damping isn't calculated, but taken as 0.1 eV. The transitions between bands are smeared by 0.1 eV, and their lifetimes, which would smooth peaks and dips, are left out.", "A reflectance is a flat surface's at normal incidence, and the colour is that of its mirror reflection in daylight. They and ε are means over polarisations. The film is free-standing and has that mean ε, and the sunlight is AM1.5G. The sphere is far smaller than the wavelength, and a value for a range is a mean over photon energy.", "r²SCAN puts the filled d bands of Cu too high, so any transitions from them begin too low, in a true metal by some tenths of an eV. The 4f electrons of Er are held in the core, so every transition from or to them is missing.", "The lowest plasmon is taken as the first energy at which ε₁ rises through zero with an ε₂ under 2, or under 5 if that zero is sharp. The strongest peak of energy loss can lie far higher. Over 8 eV ε₁ often grazes zero, so the plasmon can be many eV wide, and another zero could have counted. Its energy hasn't been tested against measurement.", "The remaining notes are on the crystal's structure and ground state.", "Er is calculated as trivalent, with its 4f electrons held in the core, so their moment and levels are left out. Its PAW file is pslibrary's, regenerated with an added f projector that was set by agreement with VASP."], "caution": "The crystal's structure or ground state is in some doubt; see the notes after the results.", "structure": {"cell": {"a": 19.309, "b": 3.689, "c": 3.72}, "sites": [["Er", "4c", 0.1171, 0.25, 0.2187], ["Cu", "4c", 0.2501, 0.25, 0.7187], ["P", "4c", 0.0017, 0.25, 0.693], ["P", "4c", 0.3282, 0.25, 0.219]], "relaxed_in": "r²SCAN", "starting_structure": "a calculated one from the Materials Project"}, "values": {"unscreened_plasma_energy_of_free_electrons_eV": 2.81, "least_unscreened_plasma_energy_over_polarisations_eV": 1.06, "polarisation_of_plasmon_and_onset": "along b", "lowest_plasmon_eV": 18.1, "interband_onset_eV": null, "reflectance_percent": {"450 nm": 44, "550 nm": 44, "633 nm": 42, "650 nm": 42}, "permittivity_at_633_nm": {"ε1": 12, "ε2": 13}, "interband_ε2": {"0.5 eV": 11, "0.75 eV": 9.9, "1 eV": 13, "1.25 eV": 13, "1.5 eV": 15, "2 eV": 13, "3 eV": 16, "5 eV": 9.2}, "colour_CIELAB": {"L*": 72, "a*": -2, "b*": 0, "C*": 2}, "sunlight_absorbed_by_an_opaque_piece_percent": 55, "daylight_through_a_10_nm_film_percent": 27, "width_of_hyperbolic_range_eV": 0.3, "absorption_of_a_small_sphere_in_water_um2_per_um3": {"400 to 700 nm": 10, "700 to 1350 nm": 4.4}, "mean_interband_ε2_from_800_to_2500_nm": 12}, "ground_state": {"method": "r²SCAN", "program": "our DFT code", "energy_above_hull_meV_per_atom": 12, "magnetic_order_without_4f_moments": "none"}, "notes_on_the_results": {"notes": ["The free electrons' plasma energy is 2.81 eV (1.1 along a, 3.9 along b and 2.6 along c). The plasmon is given for light polarised along b, where the crystal conducts best. That polarisation's ε₁ first rises through zero at 0.95 eV, but with an ε₂ of 20 that is too damped to count as a plasmon. The lowest zero that is sharp, or has little loss, is the plasmon at 18.10 eV.", "Up to 8 eV, the mean ε₂ of the transitions between bands has a local peak of 16 at 3.1 eV. For light polarised along b, the ε₂ of the transitions between bands is already over 1 at 0.3 eV, the lowest energy that is looked at, so no onset is given. A clear window, in which it stays under 1 just above the plasmon, is looked for only where the plasmon lies under 5 eV.", "At 633 nm, depending on the polarisation, it reflects 41% along a, 41% along b and 45% along c, a contrast of 4 points.", "The absorption of a small sphere of it in water has no strong, clear peak between 0.5 and 5 eV, but rises to 50 μm² per μm³ by 5 eV. The sphere's plasmon needs ε₁ near −3.5 and a small ε₂.", "From 0.3 eV, the lowest energy that is looked at, to 0.60 eV the crystal is hyperbolic: ε₁ is negative for one polarisation and positive for another, and in both larger in size than ε₂. The loss matters least at 0.44 eV, where ε is 17 + 3.9i along a, −69 + 44i along b and −12 + 18i along c. Its upper end is set by the negative ε₁, and just beyond it ε is −24 + 24i along b.", "The remaining notes are on the crystal's structure and ground state.", "Only estimates put some other structures of this formula higher, so one may still be lower. They rest partly on a stored DFT result in VASP's r²SCAN, shifted by a fit to the scale of our DFT code's r²SCAN, and partly on a structure that a learned potential relaxed, and DFT didn't."]}, "run_times": {"this_property": ["Our DFT code, r²SCAN single point with independent-particle optics (16 atoms, 252 k-points, 99 empty bands): 36 min on 16 vCPUs (AMD EPYC)."]}}